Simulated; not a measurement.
{"formula": "Cs5ReO6", "space_group": "C2/m", "property": "orbital make-up of the electronic states", "method": {"name": "r²SCAN, with Löwdin's projections of the states", "program": "our DFT code", "known_error": "In our tests on 61 crystals, our DFT code and VASP agreed within 0.05 eV on a centre and 1 point on a share nine times in ten, but another choice of orbitals often changes a share by 10 to 60% of itself, and typically moves a centre by 0.1 eV, or by 0.3 for an early metal's d and 0.7 for a metal's p."}, "notes": ["Our DFT code projects the states on free atoms' orbitals, made orthogonal by Löwdin's method, and our own script averages over energy, so counts and shares are approximate.", "A shell's centre is the mean energy of the middle 80% of its filled states, over all its element's atoms, and its marks are the means around their 10% and 90% points. Its count includes its share of the bonds, so a formally empty shell has one too.", "What a shell has below the lowest energy that is counted, as in the 2s bands of N, O and F, is left out, so its count can be short.", "Energies are from the valence-band top, and states are counted down to −12 eV, or −17 for Cs 5p. A shell may have gaps between its marks, so its centre is a mean and needn't be a level. Weight in a distant band can pull a mark far out, and the centre too.", "The shares of the highest filled and the lowest empty state are means over any states that are degenerate with them. Those within 0.3 eV can differ, since a flatter band nearby can outweigh that state.", "The rest of the states lies in shells that aren't named, such as most elements' outer s, or in no orbital, as between the atoms. At the lowest empty state it is so large that the named shells are a poor description. Most metals' empty p shells aren't projected on, so their neighbours' counts and shares take in part of that weight.", "The empty d shell of Cs isn't projected on, so the other atoms' shares take in part of that weight.", "These states are calculated without spin–orbit coupling, which would split Cs 5p and Re 5d.", "The remaining notes are on the crystal's structure and ground state.", "The gap in r²SCAN is typically 20 to 30% too narrow, by our tests."], "values": {"filled_shells": {"Cs 5p": {"electrons_per_atom": 5.9, "centre_eV": -7.91, "lower_mark_eV": -8.9, "upper_mark_eV": -6.9}, "Re 5d": {"electrons_per_atom": 3.9, "centre_eV": -4.07, "lower_mark_eV": -4.9, "upper_mark_eV": -3.7}, "O 2p": {"electrons_per_atom": 5.1, "centre_eV": -1.6, "lower_mark_eV": -4.4, "upper_mark_eV": -0.2}}, "shares_within_0.3_eV_of_the_valence_band_top_percent": {"O 2p": 96, "the rest": 4}, "shares_within_0.3_eV_of_the_conduction_band_bottom_percent": {"Re 5d": 44, "O 2p": 31, "the rest": 26}, "shares_of_the_highest_filled_state_percent": {"O 2p": 97, "the rest": 3}, "shares_of_the_lowest_empty_state_percent": {"Re 5d": 37, "O 2p": 22, "the rest": 41}}, "structure": {"cell": {"a": 6.94, "b": 12.063, "c": 6.686, "beta": 109.79}, "sites": [["Cs", "2a", 0, 0, 0], ["Cs", "4g", 0, 0.3375, 0], ["Cs", "4h", 0, 0.1675, 0.5], ["Re", "2d", 0, 0.5, 0.5], ["O", "4i", 0.3358, 0, 0.6783], ["O", "8j", 0.1696, 0.3891, 0.6737]], "relaxed_in": "r²SCAN", "starting_structure": "a calculated one, made by putting other elements into a structure from the Materials Project or the Crystallography Open Database and relaxing it with the learned potential PET-OMat"}, "ground_state": {"method": "r²SCAN", "program": "our DFT code", "energy_above_hull_meV_per_atom": 0, "magnetic_order": "none"}, "notes_on_the_results": {"notes": ["The highest energy at which Cs 5p holds most of the states is −6.97 eV, and the next band begins 2.30 eV above that."]}, "run_times": {"this_property": ["Our DFT code, r²SCAN single point with density of states (12 atoms, 100 k-points, 900-point k-mesh for the density of states): 38 s on 16 vCPUs (Intel Xeon)."]}}